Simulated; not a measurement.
{"formula": "AsI3", "space_group": "R-3", "property": "the gap and the moments in a hybrid functional", "method": {"name": "a hybrid functional, starting from the crystal as relaxed in r²SCAN+rVV10", "program": "dft", "settings": {"hybrid": "PBE0"}, "run_in": "PBE0", "as_run": ["The DFT code calculated the crystal as relaxed in r²SCAN+rVV10, with no atom moved, in PBE0, which has 25% exact exchange at every range, with the rest of exchange and correlation from PBE."], "in_general": "Bands and any moments are made self-consistent in the hybrid from the ground state's magnetic order, with atoms held and without spin–orbit coupling. The less a crystal screens, the more exact exchange it needs. In our tests against 125 nonmagnetic solids' measured gaps, HSE06 was mostly nearer where PBE0 gave under 5 eV, which averaged 0.5 too wide. PBE0 was nearer above. Beyond 6.5 eV both fell short. The DFT code gives the levels and the moments, and our own scripts find the band edges among them.", "caveats": ["Spin–orbit coupling, which is left out, may narrow this gap. In our tests on 207 iodides, pooled over methods from PBE and r²SCAN to hybrids and G₀W₀, it took 0.2 eV off the gap in the median, and up to 0.5."]}, "notes": ["The DFT code calculated the crystal as relaxed in r²SCAN+rVV10, with no atom moved, in PBE0, which has 25% exact exchange at every range, with the rest of exchange and correlation from PBE."], "values": {"band_gap_by_PBE0_in_eV": 3.48}, "structure": {"cell": {"a": 7.156, "c": 20.419}, "sites": [["As", "6c", 0, 0, 0.1824], ["I", "18f", 0.0055, 0.3251, 0.7495]], "relaxed_in": "r²SCAN+rVV10", "starting_structure": "a measured one from the Crystallography Open Database"}, "notes_on_the_results": {"notes": ["Band gap (PBE0): 3.48 eV, indirect, from a point near k = (0.19, −0.11, 0.67) to a point near k = (0.24, −0.1, 0.24). At their nearest, the two edges' k-points lie 0.14 Å⁻¹ apart. The least direct gap is 3.54 eV, at a point near k = (0.26, −0.11, 0.33). Spin–orbit coupling, which is left out, may narrow this gap. In our tests on 207 iodides, pooled over methods from PBE and r²SCAN to hybrids and G₀W₀, it took 0.2 eV off the gap in the median, and up to 0.5. r²SCAN+rVV10's own gap is 2.33 eV, and its least direct gap is 2.38 eV. Here k is in the reciprocal axes of the conventional cell."]}, "run_times": {"this_calculation": ["PBE0 single point with band energies (8 atoms, 50 k-points, bands at 5 k-points): 2.3 min on 16 vCPUs (Intel Xeon)."]}}